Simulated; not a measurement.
{"formula": "Pu3O5N", "space_group": "C2/c", "property": "electric field gradients and quadrupole couplings", "method": {"name": "r²SCAN+U (U = 1 eV on Pu)", "program": "dft", "known_error": "In our tests on 74 crystals, none a known magnet or with a U, 83 quadrupole couplings lay typically 10% from the measured ones, but small ones can be far off, and in four salts with nearly degenerate d orbitals Fe's Mössbauer splittings were mostly 1.6 to 3 times too large."}, "notes": ["The gradients are for atoms at rest. Vzz is the tensor's principal value of largest size. A coupling is the size of eQVzz/h, for the isotope's tabulated quadrupole moment Q (Stone, IAEA, INDC(NDS)-0833, 2021). A site's number counts its element's sites in the structure's order.", "Spin–orbit coupling is left out, which can move the gradients at and beside Pu. In our tests it moved some heavy elements' by next to nothing, and Bi's in Bi₂Se₃ by over half.", "The gradients are those of the magnetic state, whose order, uneven filling of the orbitals or slight distortion can give a site a gradient or an asymmetry that the structure's symmetry forbids. Where it makes a site's atoms differ, the largest is given. An NQR line leaves out the hyperfine field of that order, which would split it.", "The remaining notes are on the crystal's structure and ground state.", "r²SCAN+U can choose the wrong magnetic order, or give one to a crystal that really has none."], "caution": "Some of these results are doubtful; see the notes after them.", "structure": {"cell": {"a": 12.108, "b": 5.413, "c": 7.536, "beta": 108.07}, "sites": [["Pu", "4a", 0, 0, 0], ["Pu", "8f", 0.1661, 0.4943, 0.3328], ["N", "4e", 0, 0.2135, 0.25], ["O", "4e", 0, 0.7276, 0.25], ["O", "8f", 0.1651, 0.249, 0.0782], ["O", "8f", 0.1675, 0.2527, 0.5877]], "relaxed_in": "r²SCAN+U (U = 1 eV on Pu)", "starting_structure": "a calculated one from the Alexandria database"}, "values": {"sites": {"Pu1": {"Vzz_1e21_V_per_m2": null}, "Pu2": {"Vzz_1e21_V_per_m2": null}, "N": {"Vzz_1e21_V_per_m2": -1.73, "asymmetry": 0.38, "Vzz_axis": "at 89° to its shortest bond (to Pu)", "isotope": "14N", "quadrupole_coupling_size_MHz": 0.854, "highest_NQR_line_MHz": 0.722}, "O1": {"Vzz_1e21_V_per_m2": 0.89, "asymmetry": 0.5, "isotope": "17O", "quadrupole_coupling_size_MHz": 0.551, "highest_NQR_line_MHz": 0.158}, "O2": {"Vzz_1e21_V_per_m2": 0.97, "asymmetry": 0.64, "isotope": "17O", "quadrupole_coupling_size_MHz": 0.598, "highest_NQR_line_MHz": 0.168}, "O3": {"Vzz_1e21_V_per_m2": 0.76, "asymmetry": 0.49, "isotope": "17O", "quadrupole_coupling_size_MHz": 0.473, "highest_NQR_line_MHz": 0.136}}}, "ground_state": {"method": "r²SCAN+U", "program": "dft", "energy_above_hull_meV_per_atom": 90, "magnetic_order": "ferromagnetic"}, "notes_on_the_results": {"notes": ["In 10²¹ V/m², Vzz comes out as −10.7 (asymmetry 0.69) at Pu1 and +17.5 (asymmetry 0.31) at Pu2. That isn't given as a value, since the f shell may be partly filled, and this calculation can't be relied on for which of its orbitals are filled.", "By Löwdin's projections, N's p orbital along the axis of Vzz holds 1.35 electrons, and the two across it 1.24 each on average. These counts move charge from anions to cations, so they compare only between sites with like neighbours, and to about 0.03 electron. In our tests an imbalance of under 0.2 electron followed the gradient poorly.", "At O1, O2 and O3, a coarser mesh of k-points may change the gradient by up to a quarter, or by 0.04 × 10²¹ V/m² where it is small.", "The remaining notes are on the crystal's structure and ground state.", "The ground state's moments on plutonium are the spins alone, without the orbital moments that spin–orbit coupling brings. The real moments on plutonium, and their order, may be quite different, or they may vanish.", "The gap depends on the magnetic order: on the k-points of the final runs in r²SCAN+U, an order with opposed spins at +5.6 meV per Pu has a gap of about 0.3 eV, where the given order has none.", "The electrons with a U may settle in several states, and this is the lowest that a search found in this cell.", "The crystal comes out as a metal with its U, which suits insulators: a U favours moments, and an order of charges or orbitals that would open a gap can be missed."]}, "run_times": {"this_property": ["r²SCAN+U single point with electric field gradients, 2 runs (18 atoms, spin-polarised): 6.7 min (972 k-points) and 7.9 min (432 k-points) on 16 vCPUs.", "r²SCAN+U single point (18 atoms, 400 k-points, spin-polarised): 7.7 min on 16 vCPUs (Intel Xeon).", "Together these used 5.9 vCPU-hours."]}}